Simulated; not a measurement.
{"formula": "Na3NpTi2S6", "space_group": "C2/m", "property": "electric field gradients and quadrupole couplings", "method": {"name": "r²SCAN", "program": "dft", "known_error": "In our tests on 74 crystals, none a known magnet or with a U, 83 quadrupole couplings lay typically 10% from the measured ones, but small ones can be far off, and in four salts with nearly degenerate d orbitals Fe's Mössbauer splittings were mostly 1.6 to 3 times too large."}, "notes": ["The gradients are for atoms at rest. Vzz is the tensor's principal value of largest size. A coupling is the size of eQVzz/h, for the isotope's tabulated quadrupole moment Q (Stone, IAEA, INDC(NDS)-0833, 2021). A site's number counts its element's sites in the structure's order.", "Spin–orbit coupling is left out, which can move the gradients at and beside Np. In our tests it moved some heavy elements' by next to nothing, and Bi's in Bi₂Se₃ by over half.", "The gradients are those of the magnetic state, whose order, uneven filling of the orbitals or slight distortion can give a site a gradient or an asymmetry that the structure's symmetry forbids. Where it makes a site's atoms differ, the largest is given. An NQR line leaves out the hyperfine field of that order, which would split it.", "The remaining notes are on the crystal's structure and ground state.", "A partly filled 5f shell has several states in r²SCAN, and a calculation can end in one that is up to 0.1 eV per atom above the lowest, with another gap and another ranking of the magnetic orders.", "The ground state's moments on neptunium are the spins alone, without the orbital moments that spin–orbit coupling brings. The real moments on neptunium, and their order, may be quite different, or they may vanish.", "r²SCAN puts the filled 5f levels of neptunium too high and the empty ones too low, which can close a gap, and then makes its magnetic order unreliable.", "Without a U, r²SCAN can turn an insulating sulfide or selenide with moments into a metal, as r²SCAN did GaV₄S₈ in our tests, though most such metals had no gap in HSE06 either.", "r²SCAN can give a metal moments that are too large, or that the real one lacks, and can choose the wrong order."], "caution": "Some of these results are doubtful; see the notes after them.", "structure": {"cell": {"a": 6.504, "b": 11.298, "c": 6.957, "beta": 108.37}, "sites": [["Na", "2a", 0, 0, 0], ["Na", "4g", 0, 0.3379, 0], ["Np", "2d", 0, 0.5, 0.5], ["Ti", "4h", 0, 0.1684, 0.5], ["S", "4i", 0.215, 0, 0.7168], ["S", "8j", 0.2521, 0.3216, 0.7177]], "relaxed_in": "r²SCAN", "starting_structure": "a calculated one from the Alexandria database"}, "values": {"sites": {"Na1": {"Vzz_1e21_V_per_m2": -0.75, "asymmetry": 0.01, "Vzz_axis": "towards a neighbouring S", "isotope": "23Na", "quadrupole_coupling_size_MHz": 1.9, "highest_NQR_line_MHz": 0.948}, "Na2": {"Vzz_1e21_V_per_m2": -0.46, "asymmetry": 0.8, "Vzz_axis": "at 41° to its shortest bond (to S)", "isotope": "23Na", "quadrupole_coupling_size_MHz": 1.15, "highest_NQR_line_MHz": 0.634}, "Np": {"Vzz_1e21_V_per_m2": null}, "Ti": {"Vzz_1e21_V_per_m2": 1.52, "asymmetry": 0.54, "isotope": "49Ti", "quadrupole_coupling_size_MHz": 9.06, "highest_NQR_line_MHz": 1.88}, "S1": {"Vzz_1e21_V_per_m2": -2.15, "asymmetry": 0.01, "isotope": "33S", "quadrupole_coupling_size_MHz": 3.61, "highest_NQR_line_MHz": 1.8}, "S2": {"Vzz_1e21_V_per_m2": -2.03, "asymmetry": 0.16, "isotope": "33S", "quadrupole_coupling_size_MHz": 3.41, "highest_NQR_line_MHz": 1.71}}}, "ground_state": {"method": "r²SCAN", "program": "dft", "energy_above_hull_meV_per_atom": 32, "magnetic_order": "ferromagnetic", "kind_of_order_is_decided_in_this_method": false}, "notes_on_the_results": {"notes": ["In 10²¹ V/m², Vzz comes out as +17.1 (asymmetry 0.05) at Np. That isn't given as a value, since the f shell may be partly filled, and this calculation can't be relied on for which of its orbitals are filled.", "At Ti, S1 and S2, a coarser mesh of k-points may change the gradient by up to a quarter, or by 0.04 × 10²¹ V/m² where it is small.", "Where the asymmetry is near 1, Vzz's sign and axis say little.", "The remaining notes are on the crystal's structure and ground state.", "The magnetic order is undecided, since the lowest states are too close to rank with confidence."]}, "run_times": {"this_property": ["r²SCAN single point with electric field gradients, 2 runs (12 atoms, spin-polarised): 3.0 min (900 k-points) and 3.7 min (448 k-points) on 16 vCPUs (Intel Xeon)."]}}